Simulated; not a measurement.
{"material": "YRh2Si2", "space_group": "I4/mmm (139)", "method": "Plane-wave PAW DFT in our DFT code, on a perfect, fully ordered crystal, which may really be disordered, or stable only at another pressure or temperature. The main method, r²SCAN, relaxed it at 0 K within its space group, and searched its primitive cell for a lower electronic or magnetic state. Its Fermi surface is in r²SCAN, PBEsol, LAK (the meta-GGA of Lebeda, Aschebrock and Kümmel), HSE06 and r²SCAN with spin–orbit coupling, all from that structure and any moments, with no further search. Spin–orbit coupling is left out unless it's named. The interpolated bands were cut into sheets at a row of energies, for a thermal mean at 295 K, and Chambers's formula was summed over the electrons' semiclassical orbits on them, without magnetic breakdown. Except in any section on phonons, the scattering isn't calculated. Every state is assumed to have either the same mean free path λ or the same relaxation time, whose size then cancels from the weak-field Hall coefficient.", "definitions": "The Hall tensor R is that of E = (R B) × J, and is negative for electrons. Its mean is a third of its trace. The Hall density is 1/|eR|, from that mean, and counts the carriers only for a single round pocket. ρλ is the resistivity times an equal path, and its mean is that of the mean conductivity. The Hall mobility is the size of the mean R over the mean resistivity, so in an anisotropic metal it mixes directions. It's left out where the anisotropy is extreme, or puts it above the mobility for every choice of axes. The ballistic conductance is per area of the named plane. x lies along a, y in the plane of a and b, and z at right angles to both.", "tests": "Our tests, as shares of a Hall tensor's largest component (or of 0.5e-10 m³/C, if that is more), for assumed scattering: in the main method, finer meshes and sheets moved about 4,000 metals' tensors at 0 K by a median 0.3%, about one in 100 by over 10%, and the worst by 56%. Our own sum over the triangles stands in for the orbits where the usual sheets failed, where ρλ differs over tenfold between directions, or where the tensors at 0 and 295 K lie very far apart. In PBEsol, VASP with BoltzTraP2 repeated 131 cells of up to 8 atoms within a median 2.5% for equal paths and 5% for equal times, though a tenth were over about 20% off, and the worst 73%. The finer settings moved the mean transverse magnetoresistance at 100 T nm by a median 0.3% of itself and up to 20%, where it's over 0.001%. HSE06's k-mesh is twice as coarse as the others', and neither it nor the phonons' meshes were tested.", "lab_check": "Our Hall coefficients missed their lab check, which was fixed beforehand for equal paths. In 15 nonmagnetic compounds at room temperature, two of them silicides and none an aluminide, the main method's differed from the measured ones by a median 59%, with one sign wrong, and 5 of 14 elements' signs were wrong too. For equal times the compounds' differed by 57%, with no sign wrong. With the phonons' own scattering they differed by 39%, with no sign wrong, in the 14 that gave a value. Most of the measurements are of films or were read off figures, and three doubtful ones were left out. Other studies of three of our worst misses, which we looked for only afterwards, differ from those used by up to tenfold and lie nearer to ours, so these figures may overstate our errors up to twofold.", "series": ["Crystals in I4/mmm with 2 Rh, 2 Si and 1 X in the primitive cell: Hall coefficients", "Crystals in I4/mmm with 2 Si, 1 Y and 2 X in the primitive cell: Hall coefficients"], "with_the_phonons'_scattering": "Its phonons weren't calculated, so its stability is unchecked too.", "Hall_coefficient_at_295_K_for_assumed_scattering_1e-10_m3_C": {"r²SCAN": {"equal_mean_free_paths": {"field along a": 4.46, "field along c": 2.53, "mean": 3.82}, "equal_relaxation_times": {"field along a": 6.9, "field along c": 6.84, "mean": 6.88}}, "PBEsol": {"equal_mean_free_paths": {"field along a": 4.25, "field along c": 0.812, "mean": 3.1}, "equal_relaxation_times": {"field along a": 6.56, "field along c": 6.05, "mean": 6.39}}, "LAK": {"equal_mean_free_paths": {"field along a": 4.5, "field along c": 3.63, "mean": 4.21}, "equal_relaxation_times": {"field along a": 6.88, "field along c": 6.83, "mean": 6.86}}, "HSE06": {"equal_mean_free_paths": {"field along a": 4.33, "field along c": 1.74, "mean": 3.46}, "equal_relaxation_times": {"field along a": 6.67, "field along c": 6.21, "mean": 6.51}}, "r²SCAN with spin–orbit coupling": {"equal_mean_free_paths": {"field along a": 4.43, "field along c": 2.48, "mean": 3.78}, "equal_relaxation_times": {"field along a": 6.65, "field along c": 6.44, "mean": 6.58}}}, "its_mean_for_equal_paths": {"sign": "All 5 methods with a value have it positive, though they share that assumption.", "range_across_methods_1e-10_m3_C": 1.11, "as_percent_of_their_mean_size": 30.0}, "from_that_mean": {"r²SCAN": {"sign": "as of holes", "Hall_density_1e22_per_cm3": 1.64, "Hall_density_per_atom": 0.266, "Hall_mobility_for_each_nm_of_path_cm2_V_s": 2.44}, "PBEsol": {"sign": "as of holes", "Hall_density_1e22_per_cm3": 2.01, "Hall_density_per_atom": 0.327, "Hall_mobility_for_each_nm_of_path_cm2_V_s": 2.04}, "LAK": {"sign": "as of holes", "Hall_density_1e22_per_cm3": 1.48, "Hall_density_per_atom": 0.241, "Hall_mobility_for_each_nm_of_path_cm2_V_s": 2.66}, "HSE06": {"sign": "as of holes", "Hall_density_1e22_per_cm3": 1.8, "Hall_density_per_atom": 0.293, "Hall_mobility_for_each_nm_of_path_cm2_V_s": 2.11}, "r²SCAN with spin–orbit coupling": {"sign": "as of holes", "Hall_density_1e22_per_cm3": 1.65, "Hall_density_per_atom": 0.268, "Hall_mobility_for_each_nm_of_path_cm2_V_s": 2.41}}, "by_band_in_r²SCAN_for_equal_paths": {"about": "The bands near the Fermi level, upwards in energy, but for those with next to no part. Two that a screw axis sticks together on a face of the zone count as one.", "bands": [{"percent_of_the_conductivity": 33.7, "part_of_the_mean_Hall_coefficient_1e-10_m3_C": 1.7}, {"percent_of_the_conductivity": 65.9, "part_of_the_mean_Hall_coefficient_1e-10_m3_C": 2.37}, {"percent_of_the_conductivity": 0.4, "part_of_the_mean_Hall_coefficient_1e-10_m3_C": -0.258}]}, "magnetoresistance": {"about": "The rise of the resistivity in a field, in % and to no finer than 0.001, for equal paths. It depends only on the field times the path. A mean is over fields and currents along x, y and z. These values have no lab check.", "transverse_mean": {"r²SCAN": {"100 T nm": 0.9, "1000 T nm": 21.0}, "PBEsol": {"100 T nm": 1.0, "1000 T nm": 23.0}, "LAK": {"100 T nm": 0.78, "1000 T nm": 20.0}, "HSE06": {"100 T nm": 0.49, "1000 T nm": 17.0}, "r²SCAN with spin–orbit coupling": {"100 T nm": 0.84, "1000 T nm": 21.0}}, "longitudinal_mean": {"r²SCAN": {"100 T nm": 0.42, "1000 T nm": 12.0}, "PBEsol": {"100 T nm": 0.46, "1000 T nm": 13.0}, "LAK": {"100 T nm": 0.39, "1000 T nm": 12.0}, "HSE06": {"100 T nm": 0.23, "1000 T nm": 10.0}, "r²SCAN with spin–orbit coupling": {"100 T nm": 0.4, "1000 T nm": 12.0}}, "in_r²SCAN_at_100_T_nm": {"field along x": {"current along x": 0.47, "current along y": 1.1, "current along z": 0.35}, "field along y": {"current along x": 1.1, "current along y": 0.47, "current along z": 0.35}, "field along z": {"current along x": 1.3, "current along y": 1.3, "current along z": 0.32}}}, "Fermi_surface": {"r²SCAN": {"rho_lambda_1e-16_ohm_m2": {"along a": 19.3, "along c": 11.3, "mean": 15.6}, "mean_speed_1e5_m_s": 5.94, "ballistic_conductance_1e15_S_m2": {"(001)": 0.586, "(100)": 0.424, "(110)": 0.412, "(101)": 0.447, "(111)": 0.435}}, "PBEsol": {"rho_lambda_1e-16_ohm_m2": {"along a": 18.6, "along c": 11.1, "mean": 15.2}, "mean_speed_1e5_m_s": 5.55, "ballistic_conductance_1e15_S_m2": {"(001)": 0.595, "(100)": 0.437, "(110)": 0.425, "(101)": 0.462, "(111)": 0.449}}, "LAK": {"rho_lambda_1e-16_ohm_m2": {"along a": 19.7, "along c": 11.4, "mean": 15.8}, "mean_speed_1e5_m_s": 6.15, "ballistic_conductance_1e15_S_m2": {"(001)": 0.583, "(100)": 0.417, "(110)": 0.406, "(101)": 0.44, "(111)": 0.428}}, "HSE06": {"rho_lambda_1e-16_ohm_m2": {"along a": 20.5, "along c": 11.7, "mean": 16.4}, "mean_speed_1e5_m_s": 7.28, "ballistic_conductance_1e15_S_m2": {"(001)": 0.562, "(100)": 0.402, "(110)": 0.386, "(101)": 0.426, "(111)": 0.41}}, "r²SCAN with spin–orbit coupling": {"rho_lambda_1e-16_ohm_m2": {"along a": 19.4, "along c": 11.3, "mean": 15.7}, "mean_speed_1e5_m_s": 5.86, "ballistic_conductance_1e15_S_m2": {"(001)": 0.584, "(100)": 0.421, "(110)": 0.41, "(101)": 0.445, "(111)": 0.433}}}, "at_0_K": {"Hall_coefficient_1e-10_m3_C": {"r²SCAN": {"equal_mean_free_paths": {"field along a": 4.53, "field along c": 3.94, "mean": 4.33}, "equal_relaxation_times": {"field along a": 7.27, "field along c": 7.85, "mean": 7.46}}}, "largest_change_of_a_component_with_finer_meshes_and_sheets_in_r²SCAN": {"equal_mean_free_paths": {"1e-10_m3_C": 0.004, "percent_of_the_largest_component": 0.1}, "equal_relaxation_times": {"1e-10_m3_C": 0.004, "percent_of_the_largest_component": 0.1}}}, "copper_calculated_likewise": {"Hall_coefficient_at_295_K_1e-10_m3_C": {"with_the_phonons'_scattering": {"r²SCAN": -0.399, "PBEsol": -0.389, "RPBE": -0.477}, "equal_mean_free_paths": {"r²SCAN": -0.357, "PBEsol": -0.358, "LAK": -0.35, "HSE06": -0.375}, "equal_relaxation_times": {"r²SCAN": -0.452, "PBEsol": -0.453, "LAK": -0.444, "HSE06": -0.472}}, "transverse_magnetoresistance_at_100_T_nm_percent": {"r²SCAN": 0.027, "PBEsol": 0.027, "LAK": 0.027, "HSE06": 0.028}}, "structure_in_r²SCAN": {"conventional_cell": {"lengths_A": [4.0409, 4.0409, 9.9516], "angles_deg": [90.0, 90.0, 90.0]}, "primitive_vectors_A": [[-2.0204, 2.0204, 4.9758], [2.0204, -2.0204, 4.9758], [2.0204, 2.0204, -4.9758]], "fractional_sites": [["Y", 0.0, 0.0, 0.0], ["Si", 0.6226, 0.6226, 0.0], ["Si", 0.3774, 0.3774, 0.0], ["Rh", 0.25, 0.75, 0.5], ["Rh", 0.75, 0.25, 0.5]]}, "run_times": ["r²SCAN relaxation of the crystal, with a search for lower electronic states, in our DFT code (5 atoms): 226 s on 32 vCPUs (AMD EPYC).", "r²SCAN Fermi sheets at 295 K, with their orbits in a magnetic field, in our DFT code (5 atoms): 165 s on 16 vCPUs (AMD EPYC 9R45).", "r²SCAN Fermi sheets at 0 K, with their orbits in a magnetic field, in our DFT code, 2 runs (5 atoms): 12 to 31 s each on 16 vCPUs (AMD EPYC, AMD EPYC 9R45).", "PBEsol Fermi sheets at 295 K, with their orbits in a magnetic field, in our DFT code (5 atoms): 271 s on 16 vCPUs (Intel Xeon).", "LAK Fermi sheets at 295 K, with their orbits in a magnetic field, in our DFT code (5 atoms): 126 s on 16 vCPUs (Intel Xeon).", "HSE06 Fermi sheets at 295 K, with their orbits in a magnetic field, in our DFT code (5 atoms): 66 s on 16 vCPUs (AMD EPYC).", "r²SCAN with spin–orbit coupling Fermi sheets at 295 K, with their orbits in a magnetic field, in our DFT code (5 atoms): 117 s on 16 vCPUs (AMD EPYC)."]}